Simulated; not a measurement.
{"formula": "CrWF6", "space_group": "R-3", "property": "electronic permittivity and Born charges", "method": {"name": "HSE06 perturbation theory, with the ions held, on the structure from r²SCAN+U (U = 1 eV on Cr and 3 eV on W), in its magnetic order", "program": "dft", "known_error": "In our tests of HSE06 on 15 magnetic insulators, beside four in which it gave no value or didn't finish, the electronic permittivity was typically 6% from the measured one, and no crystal's mean error was much over 10%, except in two compounds of Eu, whose values were 20 and 51% too high, but no tested crystal had a moment on a 4d or 5d metal."}, "notes": ["The indices and the reflectance, at normal incidence, hold well below the gap and above the vibrations, and the polarisability is by Clausius and Mossotti's relation. A single permittivity is a mean over directions, and the single index and the reflectance follow from the mean electronic permittivity. The principal indices are listed lowest first, and the birefringence is their spread.", "Tensors have x along a and y in the plane of a and b, and a Born tensor is that of the atom at its site's listed position, with a row for each direction of the field.", "The structure's stability wasn't tested in HSE06.", "The values leave out spin–orbit coupling.", "The remaining notes are on the crystal's structure and ground state.", "The gap in r²SCAN+U may be too narrow, but a U on Mo or W can also open a gap in a crystal that is really a metal.", "The magnetic orders were compared without spin–orbit coupling, which is strong on W, and can change which is lowest.", "r²SCAN+U can choose the wrong magnetic order, or give one to a crystal that really has none."], "caution": "The crystal's structure or ground state is in some doubt; see the notes after the results.", "values": {"electronic_permittivity": 2.77, "refractive_index": 1.66, "principal_refractive_indices": [1.649, 1.649, 1.69], "birefringence": 0.041, "reflectance_below_the_gap": 0.062, "electronic_polarisability_Å3_per_formula_unit": 9.14, "electronic_permittivity_tensor": [[2.72, 0, 0], [0, 2.72, 0], [0, 0, 2.86]], "born_charges_e": [{"site": "Cr", "mean": 3.64, "tensor": [[3.52, 0.54, 0], [-0.54, 3.52, 0], [0, 0, 3.88]]}, {"site": "W", "mean": 3.33, "tensor": [[3.26, -0.35, 0], [0.35, 3.26, 0], [0, 0, 3.48]]}, {"site": "F", "mean": -1.16, "tensor": [[-1.41, -0.49, 0.83], [-0.43, -0.85, 0.46], [0.8, 0.48, -1.23]]}]}, "structure": {"cell": {"a": 5.065, "c": 13.957}, "sites": [["Cr", "3a", 0, 0, 0], ["W", "3b", 0, 0, 0.5], ["F", "18f", 0.0159, 0.3715, 0.7463]], "relaxed_in": "r²SCAN+U (U = 1 eV on Cr and 3 eV on W)", "starting_structure": "a calculated one from the Alexandria database"}, "ground_state": {"method": "r²SCAN+U", "program": "dft", "energy_above_hull_meV_per_atom": 0, "magnetic_order": "ferrimagnetic", "kind_of_order_is_decided_in_this_method": false}, "notes_on_the_results": {"notes": ["The remaining notes are on the crystal's structure and ground state.", "The magnetic order is undecided, since the lowest states are too close to rank with confidence."]}, "run_times": {"this_property": ["HSE06 single point (8 atoms, 3×3×3 k-mesh, spin-polarised): 9 s on 16 vCPUs (AMD EPYC).", "HSE06 DFPT permittivity and Born charges with their ground state (8 atoms, 3×3×3 k-mesh, further k-points of its own for the field's response, spin-polarised): 61 s on 16 vCPUs (AMD EPYC).", "Together these used 19 vCPU-minutes."]}}